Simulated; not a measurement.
{"property": "core-level binding energies and their shifts (XPS)", "surface": "amorphous Ta₂O₅ with 4.7 OH per nm²", "species": "AcOH (acetic acid), after a reaction on the surface. It is split into C2H3O2 (bonded to the surface's Ta) and H (bonded to the surface's O). Within the adsorbate 1 O–H bond opened.", "structure_from": "r²SCAN+rVV10 in our DFT code relaxed it, after a search with a learned potential. That search was for the whole adsorbate and met this product on the way, so other products may lie lower, and the barrier to it wasn't calculated. In that functional it lies at -1.50 eV from the clean slab and the free adsorbate.", "series": ["Core levels of the products of the adsorption of AcOH on hydroxylated amorphous oxides, changing the oxide"], "slab": "The slab was cut from a glass that the learned potential PET-MAD-S 1.6 quenched from the melt, and that r²SCAN+rVV10 relaxed to zero stress. Its lower part is held, and carries three split water molecules. That potential placed the water, and annealed the slab, and r²SCAN+rVV10 then chose among several forms. Here its cell has 68 O, 24 Ta, 16 H and 2 C in all, on 1.27 nm², which makes 0.79 of the added species per nm². This is one patch of 1.3 nm² of one glass, whose sites differ from each other and from other patches'. The clean face is metastable, as a rearranged form of a slab of 102 atoms lies about 1.0 eV lower in r²SCAN+rVV10.", "definition": "A binding energy is the energy that takes one electron out of that atom's core shell, with the other electrons relaxed and the nuclei held, as in the main line of an X-ray photoelectron spectrum (XPS). It counts from the clean face's vacuum level, with the substrate's own lines held where they are on the clean face, as spectra are aligned in practice. A measured spectrum counts from the sample's Fermi level, and so lies several eV lower, so it's the distances between the lines here, the substrate's included, that compare with one. A shift is this line less the other, so that a positive one is a higher binding energy. Its initial-state part is the change in the depth of the shell's Kohn–Sham level without a hole, and its final-state part is the rest, which is negative where the hole is better screened. Satellites, multiplets and vibrations are left out.", "method": "Plane-wave PAW DFT in VASP 6.6.1, in r²SCAN, HSE06 and PBEsol, all on that one structure, with a cutoff of 450 eV, real-space projectors, Gaussian smearing of 0.05 eV, the Γ point, and the Coulomb kernel cut off across the vacuum. The PAW files are O, Ta_pv, H and C. Each energy is the difference of two self-consistent total energies, with and without the hole (ΔSCF). The hole is spherical and has no spin, and the rest of the core is frozen. The runs have no spin. The electron leaves the slab. Our own classical correction turns the thin slab, with a hole in every cell, into a thick solid with one hole. It treats the hole as a charge in a layered dielectric (after Komsa and Pasquarello, Phys. Rev. Lett. 110, 095505, 2013), whose permittivity is the slab's own answer to a field in r²SCAN. With a hole the bands' fillings are held, with few or no empty bands, so VASP's warnings of too few bands and of their order are expected. The energy is minimised until a step gains under 3 meV, or for at most 16 steps (twice, if those still gain over 30), in PBEsol from the ground state's orbitals, and then in each other functional from the last one's. That aims at the state which grows out of the ground state, though where the hole pulls an empty level down, electrons can drift into it. Charges are Bader's, from critic2, and count the hole's own. They're only a rough guide to a shift, since a hole makes its atom's basin swell, and the border between two atoms of one element moves easily. So a species' gain of Bader electrons overstates what the hole draws from the slab, most of all where its atom is bonded to the surface. A bond here is a distance within about 0.4 Å of the sum of two covalent radii.", "scale": "The calculation gives only differences, so each functional is made to match one measured line of each element, which no shift depends on: O 1s at 539.9 eV in H2O gas (as given by Ozaki et al., 2016); C 1s at 290.84 eV in CH4 gas (as given by Wang and Chong, 2025); Ta 4f7/2 at 21.6 eV from the Fermi level in tantalum (as given by the X-Ray Data Booklet), with HSE06 made to match r²SCAN on TaCl5 gas instead. ", "known_errors": "Our lab check was on OH, water and small molecules on oxides, half of them on TiO₂. r²SCAN missed 14 measured shifts between two lines of one element in one sample by 0.30 eV on average, or 11% of their mean size (HSE06 by 0.31 eV and PBEsol by 0.29 eV), and by 1.1 at most, and had the right sign in 14 of the 14 of 0.2 eV or more. It missed 4 distances between lines of unlike elements by 0.34 eV on average, or 0.16% (HSE06 by 0.26 eV and PBEsol by 0.53 eV), and by 0.5 at most. That met our own marks. It had no case like this one, with such a species on this sort of substrate, so these values' errors may be larger. A transition metal's own line in a compound is less sure: r²SCAN missed 6 measured shifts of Ti, Cr, Fe and Co between gases by 0.45 eV on average, or 18% (HSE06 by 0.30 eV). The scale of Ta is set in a metallic crystal, and carries over to other materials less well. On such scales r²SCAN's binding energies of gases were off from measurements by -0.1 to +0.1 eV for Sn, -1.2 to -0.3 eV for Ti, -1.1 to -0.3 eV for Cr, +0.3 to +0.4 eV for Fe and +0.2 to +0.9 eV for Co (at most 0.3%), and no other element was tested. A distance between such a line and another element's has that error too, and shifts between like compounds should be surer. On the molecules by which we chose the PAW files, r²SCAN's shifts differed on average from those of all-electron PySCF, whose whole core relaxes, by 0.03 eV for O (2%; 8 molecules; 0.05 eV in the final-state part alone), 0.05 eV for C (1%; 10 molecules; 0.03 eV in the final-state part alone) and 0.19 eV for Ta (6%; 3 molecules; 0.07 eV in the final-state part alone). In tests on a few insulators and semiconductors, a line moved by 0.03 eV on average and 0.16 at most with the holes twice as far apart, at the same coverage (21 holes, in PBEsol); by 0.03 eV on average and 0.10 at most with a thicker slab (9 holes, in PBEsol); by 0.01 eV on average and 0.08 at most with a finer k-mesh (15 holes, in PBEsol); by 0.03 eV on average and 0.13 at most with a cutoff of 600 eV and exact projectors (9 holes, in r²SCAN). Between our thin slabs of one compound, the distance of the substrate's own lines from each other varies by up to about 0.4 eV (0.7 in SrTiO₃). No shift of a surface species from a free molecule was checked against measurements, and such a one also has the error of the face's vacuum level. The lines are for this coverage, and include the field of the species in the other cells. In three PBEsol tests outside metals, a quarter of the coverage moved a line by 0.14 to 0.37 eV, or 14 to 27% of the species' change to the vacuum level. A line also depends on its structure: bonds 0.02 Å shorter moved one molecule's Hf 4f by 0.22 eV.", "substrate": {"about": "Its own lines are of a hole on one atom near the clean slab's middle, which is only 6 Å under its outermost atoms, moved by their initial-state shifts to the mean of that element's atoms there.", "binding_energy_eV": {"Ta 4f7/2": {"r²SCAN": 31.09, "HSE06": 31.19, "PBEsol": 30.48}, "O 1s": {"r²SCAN": 535.23, "HSE06": 535.32, "PBEsol": 535.34}}, "standard_deviation_of_those_atoms'_levels_in_r²SCAN_eV": {"Ta": 0.24, "O": 0.39}, "electronic_permittivity_in_the_slab's_middle_in_r²SCAN": 4.7, "change_of_the_vacuum_level_from_the_clean_face's_in_r²SCAN_eV": 0.28}, "lines": [{"line": "O 1s", "atom": "O1", "which_is": "O in C2H3O2, bonded to C, and to Ta of the surface", "atoms_like_it_with_itself": 1, "bond_lengths_ang": {"C": [1.3], "surface Ta": [2.06]}, "height_over_the_clean_face's_outermost_heavy_atom_ang": -0.8, "binding_energy_eV": {"r²SCAN": 536.41, "HSE06": 536.42, "PBEsol": 536.46}, "shifts": [{"from": "the substrate's own line", "eV": {"r²SCAN": 1.18, "HSE06": 1.1, "PBEsol": 1.12}, "initial-state_part_in_r²SCAN_eV": 0.18, "final-state_part_in_r²SCAN_eV": 1.0}, {"from": "free AcOH's O bonded to C", "eV": {"r²SCAN": -1.78, "HSE06": -1.78, "PBEsol": -1.8}, "initial-state_part_in_r²SCAN_eV": 0.27, "final-state_part_in_r²SCAN_eV": -2.05}], "in_r²SCAN": {"bader_charge_without_and_with_the_hole_e": [-1.25, -0.73], "species'_gain_of_bader_electrons_with_the_hole": 0.25, "correction_for_the_hole's_images_already_included_eV": 2.52}}, {"line": "C 1s", "atom": "C2", "which_is": "C in C2H3O2, bonded to 2 O and C", "atoms_like_it_with_itself": 1, "bond_lengths_ang": {"O": [1.23, 1.3], "C": [1.5]}, "height_over_the_clean_face's_outermost_heavy_atom_ang": -0.8, "binding_energy_eV": {"r²SCAN": 293.25, "HSE06": 293.52, "PBEsol": 293.09}, "shifts": [{"from": "free AcOH's C bonded to 2 O and C", "eV": {"r²SCAN": -2.01, "HSE06": -1.96, "PBEsol": -2.08}, "initial-state_part_in_r²SCAN_eV": -0.25, "final-state_part_in_r²SCAN_eV": -1.76}], "in_r²SCAN": {"bader_charge_without_and_with_the_hole_e": [1.66, 0.52], "species'_gain_of_bader_electrons_with_the_hole": 0.23, "correction_for_the_hole's_images_already_included_eV": 2.53}}, {"line": "O 1s", "atom": "O3", "which_is": "O in C2H3O2, bonded to C", "atoms_like_it_with_itself": 1, "bond_lengths_ang": {"C": [1.23]}, "hydrogen_bonds": ["accepted from O, 1.51 Å from the H"], "height_over_the_clean_face's_outermost_heavy_atom_ang": -0.9, "binding_energy_eV": {"r²SCAN": 536.28, "HSE06": 536.27, "PBEsol": 536.32}, "shifts": [{"from": "the substrate's own line", "eV": {"r²SCAN": 1.05, "HSE06": 0.96, "PBEsol": 0.98}, "initial-state_part_in_r²SCAN_eV": -0.33, "final-state_part_in_r²SCAN_eV": 1.38}, {"from": "free AcOH's O bonded to C", "eV": {"r²SCAN": -1.9, "HSE06": -1.92, "PBEsol": -1.94}, "initial-state_part_in_r²SCAN_eV": -0.24, "final-state_part_in_r²SCAN_eV": -1.66}], "in_r²SCAN": {"bader_charge_without_and_with_the_hole_e": [-1.24, -0.7], "species'_gain_of_bader_electrons_with_the_hole": 0.21, "correction_for_the_hole's_images_already_included_eV": 2.53}}, {"line": "C 1s", "atom": "C4", "which_is": "C in C2H3O2, bonded to 3 H and C", "atoms_like_it_with_itself": 1, "bond_lengths_ang": {"H": [1.09, 1.09, 1.09], "C": [1.5]}, "height_over_the_clean_face's_outermost_heavy_atom_ang": -0.8, "binding_energy_eV": {"r²SCAN": 289.53, "HSE06": 289.58, "PBEsol": 289.48}, "shifts": [{"from": "free AcOH's C bonded to 3 H and C", "eV": {"r²SCAN": -2.04, "HSE06": -2.03, "PBEsol": -2.08}, "initial-state_part_in_r²SCAN_eV": -0.65, "final-state_part_in_r²SCAN_eV": -1.39}], "in_r²SCAN": {"bader_charge_without_and_with_the_hole_e": [-0.04, -1.11], "species'_gain_of_bader_electrons_with_the_hole": 0.14, "correction_for_the_hole's_images_already_included_eV": 2.58}}, {"line": "Ta 4f7/2", "atom": "Ta5", "which_is": "surface Ta bonded to 5 O, and to O of the species", "atoms_like_it_with_itself": 1, "bond_lengths_ang": {"O": [1.9, 1.94, 1.96, 1.98, 2.08], "species O": [2.06]}, "height_over_the_clean_face's_outermost_heavy_atom_ang": -1.9, "binding_energy_eV": {"r²SCAN": 31.19, "HSE06": 31.29, "PBEsol": 30.57}, "shifts": [{"from": "the substrate's own line", "eV": {"r²SCAN": 0.1, "HSE06": 0.1, "PBEsol": 0.09}, "initial-state_part_in_r²SCAN_eV": -0.05, "final-state_part_in_r²SCAN_eV": 0.15}], "in_r²SCAN": {"bader_charge_without_and_with_the_hole_e": [2.97, 2.85], "correction_for_the_hole's_images_already_included_eV": 2.37}}, {"line": "O 1s", "atom": "O6", "which_is": "surface O bonded to 2 H and Ta", "atoms_like_it_with_itself": 1, "bond_lengths_ang": {"H": [0.97, 1.02], "Ta": [2.25]}, "hydrogen_bonds": ["donated to O, 1.51 Å from the H"], "height_over_the_clean_face's_outermost_heavy_atom_ang": -2.1, "binding_energy_eV": {"r²SCAN": 538.08, "HSE06": 538.12, "PBEsol": 537.98}, "shifts": [{"from": "the substrate's own line", "eV": {"r²SCAN": 2.84, "HSE06": 2.8, "PBEsol": 2.64}, "initial-state_part_in_r²SCAN_eV": 0.97, "final-state_part_in_r²SCAN_eV": 1.87}], "in_r²SCAN": {"bader_charge_without_and_with_the_hole_e": [-1.3, -0.86], "correction_for_the_hole's_images_already_included_eV": 2.35}}], "agreement_of_the_functionals": {"shifts_whose_sign_they_agree_on": 7, "shifts_whose_sign_they_disagree_on": 0, "other_shifts_within_0.1_eV_of_zero_in_one_or_more": 1, "their_mean_span": "0.08 eV, or 5% of the shifts' mean size"}, "clean_face's_top_atoms'_binding_energies_in_r²SCAN_eV": ["O bonded to H and Ta, 1.2 Å deep: 535.55", "O bonded to H and Ta, 0.3 Å deep: 537.35", "Ta bonded to 5 O, 3.6 Å deep: 30.95", "O bonded to H and 2 Ta, 1.8 Å deep: 536.95", "O bonded to 2 Ta, 3.0 Å deep: 535.31", "Ta bonded to 6 O, 2.8 Å deep: 30.89", "O bonded to 3 Ta, 2.8 Å deep: 535.59"], "structure": {"about": "In Å, with z along the outward normal. The atoms with lines are numbered, and the rest of the species and the slab's nearest atoms follow.", "cell_ang": [[11.128, 0.0, 0.0], [-0.443, 11.412, 0.0], [0.0, 0.0, 23.0]], "atoms": ["O1 0.00 0.00 0.00", "C2 1.05 -0.77 -0.04", "O3 2.20 -0.34 -0.12", "C4 0.81 -2.24 0.04", "Ta5 -1.75 0.19 -1.07", "O6 3.66 1.35 -1.29", "H 0.63 -2.59 -0.98", "H -0.08 -2.47 0.63", "H 1.69 -2.75 0.43", "H 4.48 0.84 -1.34", "H 2.99 0.76 -0.81", "O -2.29 0.94 0.60", "O -2.43 -1.61 -0.87", "O -3.47 0.59 -1.92", "O -0.51 -0.50 -2.45", "O -1.45 2.04 -1.96", "Ta 2.98 2.18 -3.27", "H -1.71 1.03 1.36", "H 4.29 3.41 -0.12", "O -1.82 7.07 -1.00", "O 4.31 3.43 -2.82", "H -1.45 6.59 -0.25", "O 2.10 0.26 -3.33", "O 1.49 2.93 -2.22", "O -0.10 7.43 -3.46", "O 4.24 0.92 -4.19", "Ta -3.30 2.24 -2.83", "O 4.70 4.26 -0.30", "O 2.49 8.61 -3.40", "O -1.85 -0.15 -4.59", "Ta -1.62 6.49 -3.01", "O -3.48 -3.57 0.78"]}, "run_times": ["the ground state of a slab in VASP, in PBEsol and then r²SCAN and then HSE06, with its answer to a field (110 atoms): 1,505 s on 16 vCPUs (AMD EPYC).", "a core hole of a slab in VASP, in PBEsol and then r²SCAN and then HSE06, 6 runs (110 atoms): 690 to 1,185 s each on 16 vCPUs (AMD EPYC, Intel Xeon)."]}